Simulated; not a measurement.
{"formula": "CePd2Si2", "space_group": "I4/mmm", "property": "Bader charges", "method": {"name": "r²SCAN, with Bader's analysis of the density", "program": "our DFT code", "known_error": "In our tests on over 100 crystals, our DFT code's and VASP's mean charges of an element differed by 0.01 e in the median, and by about 0.3 e at most, in perchlorates, where our DFT code's match a calculation with all the electrons."}, "notes": ["A Bader charge is not an oxidation state: in a salt it's usually smaller, and in an alloy it also counts how the atoms share the space.", "Our own script averages the atoms' charges, and gives any maximum of the density on a bond between two like atoms of a non-metal or metalloid to those atoms.", "Electrons between the atoms, as in an electride, count as an atom's unless the density has a maximum there.", "The remaining notes are on the crystal's structure and ground state.", "r²SCAN leaves the 4f electron of trivalent Ce at the Fermi level, which can make an insulator a metal. A partly filled 4f shell has several states in r²SCAN, and a calculation can end in one that is up to 0.1 eV per atom above the lowest.", "r²SCAN can give a metal moments that are too large, or that the real one lacks, and can choose the wrong order."], "caution": "The crystal's structure or ground state is in some doubt; see the notes after the results.", "values": {"mean_charges_e": {"Ce": 1.59, "Pd": -0.76, "Si": -0.04}, "mean_basin_volumes_Å3": {"Ce": 19.7, "Pd": 18.7, "Si": 15.8}}, "structure": {"cell": {"a": 4.232, "c": 9.909}, "sites": [["Ce", "2a", 0, 0, 0], ["Pd", "4d", 0, 0.5, 0.25], ["Si", "4e", 0, 0, 0.3809]], "relaxed_in": "r²SCAN", "starting_structure": "a calculated one from the Materials Project"}, "ground_state": {"method": "r²SCAN", "program": "our DFT code", "energy_above_hull_meV_per_atom": 0, "magnetic_order": "antiferromagnetic"}, "notes_on_the_results": {"notes": ["The remaining notes are on the crystal's structure and ground state.", "Learned potentials relaxed some other structures of this formula and put them higher, and DFT didn't calculate them, so one may still be lower."]}, "run_times": {"this_property": ["Our DFT code, r²SCAN single point with Bader charges (10 atoms, 576 k-points, spin-polarised): 65 s on 16 vCPUs (AMD EPYC)."]}}